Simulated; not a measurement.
{"formula": "C5H8LiNO4", "space_group": "P1", "property": "dielectric response", "method": {"name": "r²SCAN perturbation theory for the field, and r²SCAN+rVV10 finite displacements for the vibrations, at 0 K", "program": "dft"}, "notes": ["Harmonic stretches of bonds to H lie several per cent above the real ones.", "Any group that turns in the real crystal, and would add to the static permittivity, is held here in one orientation.", "The indices and the reflectance, at normal incidence, hold well below the gap and above the vibrations, and the polarisability is by Clausius and Mossotti's relation. A single permittivity is a mean over directions, and the single index and the reflectance follow from the mean electronic permittivity. The principal indices are listed lowest first, and the birefringence is their spread.", "Tensors have x along a and y in the plane of a and b, and a Born tensor is that of the atom at its site's listed position, with a row for each direction of the field. An element's sites are numbered in the structure's order.", "The listed frequencies are harmonic, at Γ and transverse, with each degenerate set given once. Stability away from Γ wasn't calculated.", "The static permittivity is for a cell that keeps its shape, so it leaves out any part from a piezoelectric strain.", "The remaining notes are on the crystal's structure and ground state.", "The gap in r²SCAN+rVV10 is typically 20 to 30% too narrow, by our tests."], "values": {"static_permittivity": 4.36, "electronic_permittivity": 2.54, "ionic_permittivity": 1.83, "refractive_index": 1.59, "principal_refractive_indices": [1.537, 1.61, 1.631], "birefringence": 0.094, "reflectance_below_the_gap": 0.052, "electronic_polarisability_Å3_per_formula_unit": 12.4, "static_permittivity_tensor": [[4.48, 0.1, 0.47], [0.1, 4.27, 0.19], [0.47, 0.19, 4.35]], "electronic_permittivity_tensor": [[2.65, -0.01, -0.05], [-0.01, 2.59, -0.01], [-0.05, -0.01, 2.37]], "born_charges_e": [{"site": "Li1", "mean": 1.16, "tensor": [[1.21, 0.13, -0.05], [-0.01, 1.13, -0.02], [0.05, 0.04, 1.14]]}, {"site": "Li2", "mean": 1.18, "tensor": [[1.23, -0.12, -0.02], [0, 1.2, 0.07], [-0.07, 0.01, 1.12]]}, {"site": "C1", "mean": 1.57, "tensor": [[1.7, -0.47, -0.19], [-0.54, 1.24, -1.11], [-0.31, -1.01, 1.75]]}, {"site": "C2", "mean": 1.55, "tensor": [[1.73, 0.32, -0.12], [0.41, 1.18, 1.04], [-0.28, 1.04, 1.72]]}, {"site": "C3", "mean": -0.15, "tensor": [[0.07, -0.08, -0.06], [-0.03, -0.6, -0.01], [-0.03, 0.07, 0.09]]}, {"site": "C4", "mean": 1.73, "tensor": [[2.73, -0.25, 0.32], [-0.22, 2.07, -0.28], [0.37, -0.37, 0.39]]}, {"site": "C5", "mean": 0.26, "tensor": [[0, -0.37, -0.37], [-0.25, 0.33, 0.24], [-0.17, 0.19, 0.46]]}, {"site": "C6", "mean": 0.1, "tensor": [[0.02, 0.09, 0.07], [-0.14, 0.12, -0.08], [0, -0.13, 0.16]]}, {"site": "C7", "mean": -0.13, "tensor": [[0.12, 0.04, -0.02], [-0.24, -0.59, -0.08], [-0.03, -0.1, 0.09]]}, {"site": "C8", "mean": 1.7, "tensor": [[2.57, 0.04, -0.62], [0.41, 1.99, 0.06], [-0.79, 0.12, 0.53]]}, {"site": "C9", "mean": 0.23, "tensor": [[-0.1, 0.45, -0.09], [0.37, 0.36, -0.28], [-0.02, -0.24, 0.42]]}, {"site": "C10", "mean": 0.05, "tensor": [[0.02, -0.15, 0.1], [-0.05, 0.07, 0.07], [0.06, 0.12, 0.06]]}, {"site": "O1", "mean": -1.41, "tensor": [[-1.62, -0.21, -0.26], [-0.44, -1.35, -0.58], [-0.43, -0.58, -1.27]]}, {"site": "O2", "mean": -1.29, "tensor": [[-1.3, 0.11, 0.35], [0.2, -1.0, -0.49], [0.6, -0.45, -1.58]]}, {"site": "O3", "mean": -1.31, "tensor": [[-1.19, -0.09, 0.26], [-0.21, -1.03, 0.57], [0.46, 0.45, -1.7]]}, {"site": "O4", "mean": -1.58, "tensor": [[-1.87, 0.68, -0.35], [0.39, -1.87, 0.04], [-0.34, 0.11, -1.01]]}, {"site": "O5", "mean": -1.41, "tensor": [[-1.52, 0.3, -0.34], [0.56, -1.46, 0.58], [-0.36, 0.54, -1.24]]}, {"site": "O6", "mean": -1.49, "tensor": [[-2.15, 0.61, 0.5], [0.19, -1.18, -0.03], [0.59, -0.13, -1.16]]}, {"site": "O7", "mean": -1.38, "tensor": [[-2.21, -0.56, -0.07], [-0.23, -1.16, 0.08], [-0.24, 0.01, -0.78]]}, {"site": "O8", "mean": -1.48, "tensor": [[-1.81, -0.69, 0.25], [-0.46, -1.9, 0.02], [0.4, 0.19, -0.73]]}, {"site": "N1", "mean": -0.88, "tensor": [[-1.05, 0.01, 0.17], [-0.13, -0.9, -0.17], [0.03, -0.04, -0.68]]}, {"site": "N2", "mean": -0.82, "tensor": [[-0.83, -0.16, -0.12], [0.06, -1.04, 0.05], [-0.09, 0.01, -0.58]]}, {"site": "H1", "mean": 0.01, "tensor": [[-0.04, 0.02, -0.1], [0.03, 0.05, -0.07], [-0.09, -0.05, 0.01]]}, {"site": "H2", "mean": -0.01, "tensor": [[-0.14, -0.01, 0.02], [-0.02, 0.05, 0.05], [-0.01, 0.02, 0.08]]}, {"site": "H3", "mean": 0.08, "tensor": [[0.14, -0.01, 0.01], [-0.01, 0.07, 0], [0.02, -0.03, 0.02]]}, {"site": "H4", "mean": 0.62, "tensor": [[0.37, 0.12, 0.04], [0.31, 1.23, 0.18], [0.03, 0.19, 0.25]]}, {"site": "H5", "mean": 0.53, "tensor": [[0.38, 0.15, -0.32], [0.03, 0.33, -0.15], [-0.22, -0.26, 0.87]]}, {"site": "H6", "mean": 0.05, "tensor": [[0.01, 0.07, -0.03], [0.13, 0.12, 0], [-0.01, -0.01, 0.03]]}, {"site": "H7", "mean": 0.0, "tensor": [[0.1, 0.05, 0], [0.06, 0.02, -0.04], [0.05, -0.04, -0.13]]}, {"site": "H8", "mean": 0.02, "tensor": [[0.08, 0.07, 0.06], [0.04, -0.02, 0.03], [-0.01, 0.04, 0.01]]}, {"site": "H9", "mean": 0.04, "tensor": [[0.03, 0.02, 0.08], [0.08, 0.07, 0.04], [0.07, 0.04, 0.04]]}, {"site": "H10", "mean": 0.54, "tensor": [[1.03, 0.08, 0.2], [-0.01, 0.3, 0.02], [0.21, 0.06, 0.28]]}, {"site": "H11", "mean": 0.64, "tensor": [[1.39, -0.13, 0.26], [-0.02, 0.26, -0.02], [0.29, -0.05, 0.26]]}, {"site": "H12", "mean": 0.03, "tensor": [[-0.08, -0.09, 0.04], [-0.02, 0.08, 0.02], [0.01, 0.02, 0.08]]}, {"site": "H13", "mean": 0.04, "tensor": [[0.07, -0.05, 0], [-0.04, 0.06, 0.01], [-0.05, 0.04, -0.02]]}, {"site": "H14", "mean": 0.65, "tensor": [[0.3, -0.01, 0.02], [-0.25, 1.41, 0.12], [0.01, -0.01, 0.22]]}, {"site": "H15", "mean": 0.52, "tensor": [[0.53, 0.1, 0.36], [0.02, 0.26, 0.08], [0.29, 0.19, 0.78]]}, {"site": "H16", "mean": 0.06, "tensor": [[0.08, 0.01, 0.02], [0.02, 0.08, 0.02], [0.02, -0.02, 0.02]]}], "infrared_active_frequencies_cm-1": [57, 74, 80, 91, 99, 105, 112, 129, 138, 152, 155, 163, 171, 177, 190, 198, 199, 211, 243, 252, 275, 316, 339, 344, 391, 402, 422, 430, 445, 450, 462, 468, 489, 495, 519, 534, 538, 544, 551, 593, 620, 652, 663, 724, 731, 765, 774, 807, 826, 870, 886, 946, 952, 957, 968, 1015, 1023, 1054, 1080, 1094, 1105, 1147, 1151, 1167, 1168, 1213, 1237, 1265, 1273, 1302, 1312, 1324, 1339, 1362, 1374, 1376, 1381, 1410, 1413, 1428, 1430, 1438, 1458, 1468, 1477, 1527, 1565, 1595, 1611, 1628, 1640, 1661, 1676, 1686, 1697, 2878, 2949, 3004, 3019, 3029, 3036, 3043, 3047, 3054, 3070, 3074, 3092, 3100, 3176, 3196, 3223], "permittivity_that_each_adds": [0.01, 0.01, 0.15, 0.03, 0.01, 0.02, 0.05, 0.08, 0.1, 0.0, 0.01, 0.2, 0.02, 0.02, 0.01, 0.01, 0.01, 0.04, 0.05, 0.01, 0.03, 0.1, 0.04, 0.05, 0.06, 0.09, 0.03, 0.02, 0.02, 0.06, 0.05, 0.02, 0.02, 0.01, 0.02, 0.04, 0.02, 0.02, 0.01, 0.0, 0.0, 0.01, 0.01, 0.01, 0.0, 0.0, 0.0, 0.0, 0.0, 0.01, 0.0, 0.0, 0.0, 0.0, 0.0, 0.0, 0.0, 0.0, 0.0, 0.0, 0.0, 0.0, 0.0, 0.0, 0.0, 0.0, 0.0, 0.0, 0.0, 0.0, 0.0, 0.0, 0.0, 0.0, 0.0, 0.01, 0.0, 0.02, 0.01, 0.0, 0.0, 0.0, 0.0, 0.0, 0.0, 0.01, 0.03, 0.01, 0.01, 0.01, 0.01, 0.02, 0.0, 0.0, 0.0, 0.01, 0.01, 0.0, 0.01, 0.0, 0.0, 0.0, 0.0, 0.0, 0.0, 0.0, 0.0, 0.0, 0.0, 0.0, 0.01], "other_optical_frequencies_cm-1": [], "highest_polar_longitudinal_frequency_cm-1": 3240}, "structure": {"cell": {"a": 5.277, "b": 7.796, "c": 7.805, "alpha": 90.2, "beta": 106.76, "gamma": 95.83}, "sites": [["Li", "1a", 0.0015, 0.0018, -0.0043], ["Li", "1a", 0.2017, 0.5228, 0.4425], ["C", "1a", 0.1138, 0.8773, 0.3643], ["C", "1a", 0.181, 0.3556, 0.0857], ["C", "1a", 0.3327, 0.6692, 0.9114], ["C", "1a", 0.4161, 0.8572, 0.8875], ["C", "1a", 0.4639, 0.394, 0.0715], ["C", "1a", 0.5355, 0.587, 0.0595], ["C", "1a", 0.6825, 0.187, 0.5189], ["C", "1a", 0.7002, 0.3813, 0.5472], ["C", "1a", 0.8687, 0.9321, 0.4096], ["C", "1a", 0.9149, 0.1232, 0.4674], ["O", "1a", 0.0219, 0.2504, 0.971], ["O", "1a", 0.1254, 0.4325, 0.2078], ["O", "1a", 0.1667, 0.9427, 0.2313], ["O", "1a", 0.2351, 0.9592, 0.8536], ["O", "1a", 0.2493, 0.7747, 0.4682], ["O", "1a", 0.515, 0.44, 0.5948], ["O", "1a", 0.6535, 0.9041, 0.8979], ["O", "1a", 0.8899, 0.4762, 0.5181], ["N", "1a", 0.5006, 0.2954, 0.9189], ["N", "1a", 0.8088, 0.8225, 0.5521], ["H", "1a", 0.097, 0.1458, 0.5792], ["H", "1a", 0.1384, 0.6584, 0.9365], ["H", "1a", 0.3057, 0.6045, 0.7816], ["H", "1a", 0.3886, 0.1749, 0.8965], ["H", "1a", 0.4538, 0.3588, 0.7994], ["H", "1a", 0.495, 0.1498, 0.4143], ["H", "1a", 0.545, 0.646, 0.1887], ["H", "1a", 0.6015, 0.3501, 0.1925], ["H", "1a", 0.657, 0.1276, 0.6408], ["H", "1a", 0.6105, 0.8208, 0.5472], ["H", "1a", 0.7019, 0.2755, 0.9452], ["H", "1a", 0.734, 0.6094, 0.0418], ["H", "1a", 0.6957, 0.9113, 0.2912], ["H", "1a", 0.8421, 0.694, 0.5361], ["H", "1a", 0.9329, 0.8665, 0.676], ["H", "1a", 0.9511, 0.1958, 0.3558]], "relaxed_in": "r²SCAN+rVV10", "starting_structure": "a measured one from the Crystallography Open Database"}, "ground_state": {"method": "r²SCAN+rVV10", "program": "dft", "energy_above_hull_meV_per_atom": 85, "magnetic_order": "none"}, "notes_on_the_results": {"notes": ["Light that passes straight through the layers has indices of 1.609 and 1.628, which differ by 0.020.", "For a field straight across the layers the static permittivity is 4.35. Of the 1.83 that the ions add to the mean permittivity, 0.20 comes from the vibration at 163 cm⁻¹ (kinetic energy 49% O, 17% N, 17% C and 15% H) and 0.15 from that at 80 cm⁻¹ (62% O and 22% C). The polar vibrations' mean frequency, weighted by what each adds and taken over inverse squares, is 172 cm⁻¹. That leaves out those under 80 cm⁻¹, which together add only 0.02.", "The lowest optical vibration's kinetic energy is 48% O and 37% C, and the highest one's 91% H."], "on_the_method": {"known_error": "In our tests against measurements, in r²SCAN, electronic permittivities of main-group and closed-shell compounds were typically 4% too high (65 crystals), and static ones under 20 were 4% off (85, mostly measured at room temperature), but no tested crystal was molecular or hydrogen-bonded."}}, "run_times": {"this_property": ["r²SCAN+rVV10 finite-difference Γ-point phonons with their ground state (38 atoms, 32 k-points): 17 min on 16 vCPUs (Intel Xeon).", "r²SCAN DFPT permittivity and Born charges with their ground state (38 atoms, 32 k-points, further k-points of its own for the field's response): 27 s on 16 vCPUs (Intel Xeon).", "Together these used 4.6 vCPU-hours."]}}